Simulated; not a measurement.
{"formula": "Rb(H2SeO3)(HSeO3)", "space_group": "P2_12_12_1", "property": "relaxed structure and ground state", "method": {"name": "LAK", "program": "VASP 6.6.1", "in_general": "The crystal is relaxed with density functional theory in VASP, a plane-wave PAW code, using LAK, a meta-GGA functional, with spin. DFT starts from a learned potential's guess (PET-MAD or PET-OMat) where that lies near the starting structure, and from the starting structure too where the guess goes far. A few collinear magnetic orders are tried wherever a moment survives, and the relaxation keeps the starting symmetry unless such an order lowers it. All this is at 0 K, for perfectly ordered crystals, without zero-point energy, spin–orbit coupling, a Hubbard U or long-range dispersion forces. VASP gives the energies, forces and stresses, and our own optimiser moves the atoms and the cell, with the stress corrected for the finite cutoff."}, "values": {"volume_Å3_per_atom": 13.72, "density_g_per_cm3": 3.45, "formation_energy_eV_per_atom": -1.127, "band_gap_eV": 4.61, "least_direct_gap_eV": 4.62, "magnetic_order": "none"}, "structure": {"cell": {"a": 5.907, "b": 6.279, "c": 17.751}, "sites": [["Rb", "4a", 0.0138, 0.0289, 0.3321], ["H", "4a", 0.0253, 0.2405, 0.7161], ["H", "4a", 0.1546, 0.0498, 0.1398], ["H", "4a", 0.2297, 0.6947, 0.5177], ["Se", "4a", 0.025, 0.914, 0.9934], ["Se", "4a", 0.0438, 0.4411, 0.8569], ["O", "4a", 0.0276, 0.4454, 0.4136], ["O", "4a", 0.0582, 0.7155, 0.832], ["O", "4a", 0.1845, 0.3196, 0.7889], ["O", "4a", 0.2067, 0.5597, 0.547], ["O", "4a", 0.2343, 0.8952, 0.6789], ["O", "4a", 0.2454, 0.0729, 0.9752]], "relaxed_in": "LAK", "starting_structure": "a measured one from the Crystallography Open Database", "before_relaxation": {"space_group": "P2_12_12_1", "cell": {"a": 5.899, "b": 6.243, "c": 17.909}, "sites": [["Rb", "4a", 0.0121, 0.0163, 0.3322], ["H", "4a", 0.0215, 0.252, 0.7205], ["H", "4a", 0.1486, 0.0346, 0.1354], ["H", "4a", 0.232, 0.7093, 0.5114], ["Se", "4a", 0.0191, 0.9187, 0.9914], ["Se", "4a", 0.0337, 0.4536, 0.855], ["O", "4a", 0.027, 0.4393, 0.4147], ["O", "4a", 0.0588, 0.7203, 0.8285], ["O", "4a", 0.1729, 0.3248, 0.7889], ["O", "4a", 0.2067, 0.5674, 0.5417], ["O", "4a", 0.2417, 0.9059, 0.6752], ["O", "4a", 0.2425, 0.0708, 0.9733]]}}, "measured": ["Measured at an unlisted temperature: a = 5.899 Å, b = 6.243 Å and c = 17.909 Å (Kristallografiya 22, 69, 1977; COD 1530500). The relaxed volume is 0.2% smaller. In the measured cell, the relaxed fractional coordinates put every atom within 0.15 Å of its measured place."], "notes_on_the_results": {"notes": ["Relaxed Rb(H₂SeO₃)(HSeO₃): space group P2_12_12_1, 48 atoms in the primitive cell, 13.72 Å³ per atom, 3.45 g/cm³", "Neighbours: Rb has 8 O at 2.86 to 3.14 Å [1 more O at 3.74 Å]. H1, H2 and H3 have 1 O at 1.00 to 1.01 Å, and face 1 O at 1.58 to 1.67 Å (O–H···O 170 to 175°). Se1 and Se2 have 3 O at 1.65 to 1.80 Å [SeO₃ trigonal pyramid]. O1 and O6 have 1 H at 1.58 to 1.65 Å on another atom, 1 Se at 1.67 to 1.69 Å and 1 Rb at 2.98 to 2.99 Å. O2 and O4 have 1 H at 1.00 Å, 1 Se at 1.78 to 1.80 Å and 1 Rb at 2.86 to 2.99 Å. O3 has 1 Se at 1.65 Å and 2 Rb at 2.92 and 3.05 Å. O5 has 1 H at 1.01 Å, 1 Se at 1.79 Å and 2 Rb at 3.14 Å.", "Formation energy: −1.127 eV per atom, from bcc Rb (space group Im-3m), H₂ molecules, trigonal Se (space group P3_121) and O₂ molecules.", "Magnetism: no moments survive from a start with parallel spins.", "Band gap (LAK): 4.61 eV, indirect, from the zone-boundary point k = (0, 0.5, 0) to a point near k = (0.27, 0, 0). The least direct gap is 4.62 eV, at a point near k = (0, 0.47, 0). Here k is in the reciprocal axes of the conventional cell."]}, "run_times": {"this_calculation": ["The learned potential PET-MAD, first guess at the structure, which DFT may not use (48 atoms): 28 s on 4 vCPUs (AMD EPYC).", "VASP, LAK single point (48 atoms, 9 k-points, spin-polarised, light settings): 20 min on 4 vCPUs (AMD EPYC).", "VASP, LAK single point (48 atoms, 32 k-points): 13 min on 16 vCPUs (AMD EPYC).", "The learned potential PET-OMat, finite-difference Hessian to precondition DFT's relaxation (48 atoms): 15 s on 4 vCPUs (Intel Xeon).", "VASP, LAK relaxation (48 atoms, 9 k-points, 7 steps): 21 min on 16 vCPUs (AMD EPYC).", "VASP, LAK single point with band energies (48 atoms, 18 k-points, bands at 74 k-points): 32 min on 16 vCPUs (Intel Xeon).", "Together these used 19 vCPU-hours."]}}